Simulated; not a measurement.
{"formula": "RbCa2Ta3O10", "space_group": "P4/mmm", "property": "effective masses", "method": {"name": "r²SCAN without spin–orbit coupling or phonons, as the bare bands' conductivity masses, averaged over each edge's carriers at 300 K", "program": "The DFT code and BoltzTraP2 26.3.1", "known_error": "We have no test on bands as narrow as its holes', whose masses depend strongly on the functional, and whose real carriers often hop as small polarons, while in our tests the electrons' masses of 12 semiconductors were 8% off HSE06's."}, "notes": ["A carrier's mass is the harmonic mean over directions.", "The distance to the next band is the least at one k-point, among the states within 0.1 eV of the edge.", "Spin–orbit coupling on its heavy atoms can change the masses markedly.", "Values are capped at 50 mₑ. A heavier mass is only rough, and the interpolation's noise can make it far too light.", "The remaining notes are on the crystal's structure and ground state.", "The gap in r²SCAN is typically 20 to 30% too narrow, by our tests."], "structure": {"cell": {"a": 3.902, "c": 15.117}, "sites": [["Rb", "1a", 0, 0, 0], ["Ca", "2g", 0, 0, 0.3501], ["Ta", "1d", 0.5, 0.5, 0.5], ["Ta", "2h", 0.5, 0.5, 0.219], ["O", "2e", 0, 0.5, 0.5], ["O", "2h", 0.5, 0.5, 0.1014], ["O", "2h", 0.5, 0.5, 0.371], ["O", "4i", 0, 0.5, 0.2472]], "relaxed_in": "r²SCAN", "starting_structure": "a measured one from the Crystallography Open Database"}, "values": {"electron_mass_mₑ": 0.44, "electron_masses_by_direction_mₑ": {"in the ab plane": 0.3, "along c": "over 50"}, "electron_density_of_states_mass_mₑ": 0.88, "effective_density_of_conduction_states_at_300_K_per_cm3": 2.1e+19, "conduction_bottom_at": "Γ", "distance_to_the_next_conduction_band_eV": 0.25, "hole_mass_mₑ": 3.4, "hole_masses_by_direction_mₑ": {"in the ab plane": 2.3, "along c": "over 50"}, "hole_density_of_states_mass_mₑ": 9.7, "effective_density_of_valence_states_at_300_K_per_cm3": 7.6e+20, "valence_top_at": "A", "distance_to_the_next_valence_band_eV": 0.0}, "ground_state": {"method": "r²SCAN", "program": "dft", "energy_above_hull_meV_per_atom": 38, "magnetic_order": "none"}, "notes_on_the_results": {"notes": ["Electrons, whose edge lies at Γ: 0.30 mₑ in the ab plane and over 100000 along c, with a harmonic mean of 0.44. Their density-of-states mass, with all bands and valleys, is 0.88 mₑ. At the edge's own wavevector, the next band lies 0.27 eV higher. Among the states within 0.1 eV of the edge, that vertical distance falls to about 0.25 eV.", "Holes, whose edge lies at A: 2.29 mₑ in the ab plane and 97 along c, with a harmonic mean of 3.39. Their density-of-states mass, with all bands and valleys, is 9.71 mₑ. Two bands meet at the edge."]}, "run_times": {"this_property": ["r²SCAN single point with band energies, 2 runs (16 atoms, 36 k-points): 11 s (bands at 1 k-point) and 22 s (bands at 40 k-points) on 4 vCPUs (AMD EPYC).", "r²SCAN single point with band energies, 5 runs (16 atoms, 36 k-points): from 10 s (bands at 110 k-points) to 26 s (bands at 320 k-points) on 16 vCPUs (AMD EPYC), summing to 99 s.", "BoltzTraP2, band interpolation and Boltzmann transport (16 atoms, 8 bands, 556 irreducible k-points): 19 s on 4 vCPUs (AMD EPYC).", "Together these used 30 vCPU-minutes."]}}